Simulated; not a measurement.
{"formula": "Bi3In5S12", "space_group": "C2/m", "property": "point defect", "of": {"defect": "Bi vacancy", "site": ["Bi", "4i", 0.447, 0, 0.2903]}, "method": {"name": "r²SCAN supercell at one k-point, searched from several starting structures in PBEsol, corrected for its size, and set against HSE06's band edges", "program": "VASP 6.6.1, with our DFT code for the band edges and the permittivity, and pydefect 0.10.1 for the correction"}, "notes": ["At a charge of −1 or above, the vacancy's holes can bond the anions around it in many ways. So further starting structures brought those anions together, or moved one towards the empty site. The most promising new structures, if any, were also relaxed in r²SCAN, and count where it finds them clearly lower. A still lower one isn't ruled out.", "Only the nearest neighbours are listed, so longer bonds may be left out.", "The remaining notes are on the crystal's structure and ground state.", "With spin–orbit coupling a gap in r²SCAN is usually too narrow, so it needn't be nearer the real one than the gap without."], "caution": "Some of these results are doubtful; see the notes after them.", "structure": {"cell": {"a": 33.42, "b": 3.893, "c": 14.465, "beta": 90.37}, "sites": [["Bi", "4i", 0.1344, 0, 0.4855], ["Bi", "4i", 0.3228, 0, 0.7698], ["Bi", "4i", 0.447, 0, 0.2903], ["In", "2a", 0, 0, 0], ["In", "2c", 0, 0, 0.5], ["In", "4i", 0.0699, 0, 0.22], ["In", "4i", 0.2179, 0, 0.9161], ["In", "4i", 0.3264, 0, 0.2799], ["In", "4i", 0.4022, 0, 0.0058], ["S", "4i", 0.0057, 0, 0.3186], ["S", "4i", 0.0621, 0, 0.9013], ["S", "4i", 0.1144, 0, 0.6816], ["S", "4i", 0.1251, 0, 0.1028], ["S", "4i", 0.1931, 0, 0.3483], ["S", "4i", 0.2217, 0, 0.7372], ["S", "4i", 0.2277, 0, 0.0902], ["S", "4i", 0.3185, 0, 0.459], ["S", "4i", 0.3376, 0, 0.1016], ["S", "4i", 0.397, 0, 0.6897], ["S", "4i", 0.4473, 0, 0.473], ["S", "4i", 0.4661, 0, 0.8947]], "relaxed_in": "r²SCAN", "starting_structure": "a calculated one from the Materials Project"}, "values": {"host_band_gap_eV": 2.09, "stable_charges": [1, -3], "further_charges_may_be_stable": true, "transition_levels": [{"charges": "+1/-3", "above_valence_band_eV": null, "below_conduction_band_eV": null}], "formation_energy_with_fermi_level_at_valence_band_top_eV": {"+1": 0.41, "-1": 2.3, "-3": 4.16}, "formation_energy_with_fermi_level_in_mid_gap_eV": 1.02, "growth_for_these_energies": {"favours_the_defect": "most", "chemical_potentials_from_elements_at_0_K_eV": {"Bi": -1.1}, "in_equilibrium_with": ["the phases into which the crystal would decompose, in its place", "elemental S", "solid In₂S₃ from the Materials Project", "solid BiInS₃ (structure by analogy)"]}, "opposite_growth": {"chemical_potentials_from_elements_at_0_K_eV": {"Bi": 0.0}, "in_equilibrium_with": ["the phases into which the crystal would decompose, in its place", "elemental Bi"], "adds_to_formation_energy_eV": 1.1}}, "ground_state": {"method": "r²SCAN", "program": "our DFT code", "energy_above_hull_meV_per_atom": 10, "magnetic_order": "none"}, "notes_on_the_results": {"notes": ["Charges from +1 to −3 were calculated, in a supercell of 120 atoms whose images lie 11.7 Å apart. There, at one mean-value k-point, away from Γ, VASP relaxed 39 defect structures with PBEsol, and then, with r²SCAN, the best at each charge that the defect held. A relaxation stops, often at its first step in the second functional, once it is predicted to gain under 4 meV more in the first or 8 meV in the second, and that gain is counted. One that runs out of steps may have up to 50 meV left. The size correction (after Kumagai and Oba) uses a static permittivity of 28 to 63 by axis. Of three sites it is on the one that is lowest at a charge of −3, by 1.01 and 1.02 eV in PBEsol. Its other charges were started only there, and on another site its levels may differ. Of the six sites that Bi has, only three were calculated.", "Aligned by the mean electrostatic potential, HSE06's valence-band top lies 0.33 eV below r²SCAN's, and its conduction-band bottom 0.12 eV above r²SCAN's, whose gap is 1.65 eV with the supercell's settings. These values leave out spin–orbit coupling, which narrows the ground state's gap by 0.12 eV. Unless it is said below, a deep level stays put while those edges move, so its depth changes by that edge's shift.", "It isn't clear whether one of its orbitals shifts with a band edge from r²SCAN to HSE06, which leaves its donor level and its acceptor level unsettled.", "At a charge of −3, its 5 nearest S (at first 2.64 to 2.86 Å away) move by up to 0.1 Å outwards and 0.1 Å inwards. At a charge of +1, one S atom nearby moves 2.3 Å, into the empty site, and then has 2 S at 2.06 to 2.09 Å.", "At a charge of −1 it or the atoms near it can rearrange, but the best such structure that was found misses being stable by 0.01 eV where it comes nearest: its 5 nearest S (at first 2.64 to 2.86 Å away) move by up to 0.2 Å outwards and 0.6 Å inwards, and two S have formed a bond of 2.09 Å.", "These energies put the crystal 10 meV per atom above its competing phases of other formulas, which is within the functional's error, so it is taken as level with them, which narrows the chemical potentials' range or fixes them.", "At a charge of 0 the defect can capture a hole from the valence-band top, which frees 1.26 eV. Its luminescence isn't settled, since its level (+1/0) turns on whether one of its orbitals moves with a band edge, which is in doubt, so these numbers are only for information. The atoms then move, by 14.8 amu^½ Å in mass-weighted distance, and give 1.27 eV to phonons, which is more than that, so it gives off no light. Of that relaxation, 0.07 eV is the correction for the cell's size, mostly for the ions' polarisation beyond it. The motion and its forces are only those within the cell. By the forces that set off that motion, the phonons' mean energy is 6 meV, and so the Huang–Rhys factor is 230. The two states' parabolas cross 0.00 eV up, which is the classical barrier to capture without light. Any error in HSE06's gap passes into these energies. This capture is at the level (+1/0), 1.26 eV above the valence-band top and 0.84 eV below the conduction-band bottom. That isn't among the levels above, since the state at a charge of 0 misses being stable by 0.32 eV where it comes nearest. In that state, with one unpaired electron and 78% of the atoms' spin on two S, its 5 nearest S (at first 2.64 to 2.86 Å away) move by up to 0.2 Å outwards and 0.9 Å inwards, and two S have formed a bond of 2.00 Å.", "With the Fermi level at the valence-band top, S on Bi's site and a distant vacancy of S together cost 2.0 eV less, so there this vacancy may turn into such a pair.", "These numbers aren't settled, and are only for information. With the Fermi level at the valence-band top, the formation energy came out at 1.67 eV at a charge of 0. Counted from the valence-band top, the runs put the level (+1/−3) at 0.94 eV.", "With the Fermi level at the valence-band top, the formation energy is 3.57 eV at a charge of −2. By these runs that charge is never stable.", "With the Fermi level less than 0.71 eV below the conduction-band bottom its energy is below zero, so it would form until it had pushed the Fermi level back.", "The remaining notes are on the crystal's structure and ground state.", "The crystal's relaxation began in space group P1 with 40 atoms in the primitive cell, and ended within 0.03 Å of the higher symmetry of space group C2/m.", "The ground state's band edges weren't searched for again with spin–orbit coupling, so its gap with that may be too wide.", "Spin–orbit coupling narrows the gap in r²SCAN little, if at all. In our tests on such compounds of Pb, Bi or Po, that gap was typically 20 to 30% narrower than HSE06's, which may itself be too wide."], "on_the_method": {"known_error": "This sort of defect wasn't checked systematically, but donors' levels deeper than 0.1 eV were 0.4 eV from measured ones on average, and anion vacancies' 0.6 eV; formation energies were 0.5 eV off for Schottky and Frenkel pairs, nearly all in halides, and a like calculation of neutral oxygen vacancies was 0.8 eV off."}}, "run_times": {"this_property": ["Our DFT code, r²SCAN single point, 2 runs (40 atoms): 12 s (10 k-points) and 76 s (48 k-points) on 16 vCPUs (Intel Xeon).", "Our DFT code, HSE06 single point with band energies (40 atoms, 6 k-points, bands at 4 k-points): 5.5 min on 32 vCPUs (Intel Xeon).", "Our DFT code, r²SCAN single point with band energies (40 atoms, 20 k-points, bands at 4 k-points): 17 s on 16 vCPUs (AMD EPYC).", "Our DFT code, r²SCAN DFPT Γ-point phonons, permittivity and Born charges with their ground state (40 atoms, 20 k-points, further k-points of its own for the field's response): 21 min on 16 vCPUs (Intel Xeon).", "Our DFT code, r²SCAN DFPT Γ-point phonons with their ground state (40 atoms, 64 k-points): 74 min on 16 vCPUs (Intel Xeon).", "pydefect, finite-size charge corrections, 49 runs: 2 to 7 s each on 4 vCPUs (AMD EPYC), summing to 3.0 min.", "Its runs, timed or not, include those on the perfect crystal, and any on an element, but not those behind its hull of competing phases."]}}